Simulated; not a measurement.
{"formula": "CuMg2V2O8", "space_group": "P2_1/c", "property": "dielectric response", "method": {"name": "r²SCAN finite displacements for the vibrations and the Born charges, by forces and Berry phases, and HSE06 perturbation theory for the electronic permittivity, at 0 K, in its magnetic order", "program": "dft", "known_error": "In our tests of this method on magnetic insulators in which HSE06 gave a value, most of them with a U, the electronic permittivity was typically 5% from the measured one (12 crystals, whose mean errors reached 10%), and the static one typically 7% (15, many measured at room temperature, whose mean errors reached 21%)."}, "notes": ["Perturbation theory here doesn't take r²SCAN with spin, so the electronic permittivity is HSE06's, on the same structure.", "The indices and the reflectance, at normal incidence, hold well below the gap and above the vibrations, and the polarisability is by Clausius and Mossotti's relation. A single permittivity is a mean over directions, and the single index and the reflectance follow from the mean electronic permittivity. The principal indices are listed lowest first, and the birefringence is their spread.", "Tensors have x along a and y in the plane of a and b, and a Born tensor is that of the atom at its site's listed position, with a row for each direction of the field. An element's sites are numbered in the structure's order.", "The listed frequencies are harmonic, at Γ and transverse, with each degenerate set given once. Stability away from Γ wasn't calculated.", "The remaining notes are on the crystal's structure and ground state.", "r²SCAN can choose the wrong magnetic order, or give one to a crystal that really has none."], "caution": "Some of these results are doubtful; see the notes after them.", "structure": {"cell": {"a": 6.388, "b": 8.12, "c": 6.162, "beta": 115.99}, "sites": [["Cu", "2a", 0, 0, 0], ["Mg", "4e", 0.2709, 0.2492, 0.3836], ["V", "4e", 0.2425, 0.6248, 0.1375], ["O", "4e", 0.0059, 0.2385, 0.0019], ["O", "4e", 0.225, 0.5025, 0.3571], ["O", "4e", 0.2461, 0.5029, 0.923], ["O", "4e", 0.4999, 0.2295, 0.2402]], "relaxed_in": "r²SCAN", "starting_structure": "a calculated one from the Materials Project"}, "values": {"static_permittivity": 9.08, "electronic_permittivity": 3.87, "ionic_permittivity": 5.21, "refractive_index": 1.97, "principal_refractive_indices": [1.9, 1.998, 1.999], "birefringence": 0.1, "reflectance_below_the_gap": 0.106, "electronic_polarisability_Å3_per_formula_unit": 16.8, "static_permittivity_tensor": [[8.58, 0, 0.71], [0, 8.82, 0], [0.71, 0, 9.82]], "electronic_permittivity_tensor": [[3.78, 0, -0.19], [0, 3.99, 0], [-0.19, 0, 3.82]], "born_charges_e": [{"site": "Cu", "mean": 2.2, "tensor": [[1.95, -0.35, -0.62], [-0.71, 2.48, -0.21], [-0.72, -0.21, 2.19]]}, {"site": "Mg", "mean": 2.47, "tensor": [[2.68, 0.25, 0.3], [-0.07, 2.48, 0.1], [0.35, -0.51, 2.26]]}, {"site": "V", "mean": 3.77, "tensor": [[3.57, 0.23, -0.27], [-0.37, 4.01, -0.38], [-0.04, -0.16, 3.72]]}, {"site": "O1", "mean": -1.97, "tensor": [[-1.83, 0.75, -0.47], [1.33, -2.65, 0.88], [-0.6, 0.46, -1.43]]}, {"site": "O2", "mean": -1.86, "tensor": [[-1.67, -0.6, 0.99], [-0.71, -1.79, 0.9], [0.81, 1.12, -2.13]]}, {"site": "O3", "mean": -1.7, "tensor": [[-1.12, 0.75, 0.55], [0.41, -1.92, -0.98], [0.52, -1.04, -2.07]]}, {"site": "O4", "mean": -1.81, "tensor": [[-2.61, 0.85, -0.79], [0.88, -1.37, 0.45], [-0.68, 0.34, -1.44]]}], "infrared_active_frequencies_cm-1": [117, 129, 155, 167, 177, 194, 194, 202, 229, 230, 244, 262, 282, 288, 305, 308, 326, 330, 332, 346, 371, 374, 388, 389, 411, 427, 435, 458, 489, 494, 495, 652, 663, 802, 809, 841, 867, 910, 931], "permittivity_that_each_adds": [0.01, 0.15, 0.0, 0.06, 0.17, 0.01, 0.23, 0.06, 0.1, 0.38, 0.0, 0.08, 0.27, 0.0, 0.04, 0.35, 0.02, 0.3, 0.1, 0.11, 0.37, 0.4, 0.02, 0.02, 0.14, 0.03, 0.08, 0.15, 0.0, 0.02, 0.0, 0.55, 0.27, 0.37, 0.03, 0.05, 0.15, 0.07, 0.05], "other_optical_frequencies_cm-1": [133, 142, 151, 172, 190, 205, 209, 221, 224, 249, 251, 265, 277, 292, 313, 319, 351, 361, 370, 380, 401, 413, 413, 447, 450, 476, 478, 487, 651, 715, 794, 813, 848, 867, 901, 913], "highest_polar_longitudinal_frequency_cm-1": 982}, "ground_state": {"method": "r²SCAN", "program": "dft", "energy_above_hull_meV_per_atom": 8, "magnetic_order": "ferromagnetic", "kind_of_order_is_decided_in_this_method": false}, "notes_on_the_results": {"notes": ["Of the 5.21 that the ions add to the mean permittivity, 0.55 comes from the vibration at 652 cm⁻¹ (kinetic energy 69% O and 29% V). The lowest vibration that adds 0.1 or more is at 129 cm⁻¹ (72% Cu and 11% O), and adds 0.15. The polar vibrations' mean frequency, weighted by what each adds and taken over inverse squares, is 300 cm⁻¹.", "The lowest optical vibration's kinetic energy is 95% Cu, and the highest one's 75% O and 24% V.", "Where the gap without exact exchange is narrow or closed, as it is here, HSE06's electronic permittivity can be far off.", "The structure's symmetry forbids piezoelectricity.", "For comparison, the crystal was relaxed again and calculated wholly in PBEsol, with a U of 7 eV on Cu and 2.4 eV on V. Its volume there is 0.4% larger. Its gap on the k-mesh is then 1.82 eV. That gives a mean electronic permittivity of 4.45 and a static one of 10.1, with the lowest vibration at 110 cm⁻¹. That relaxation, and any run in PBEsol with phonons or Berry phases, count in this record's times, but not in its values.", "The remaining notes are on the crystal's structure and ground state.", "The magnetic order is undecided, since the lowest states are too close to rank with confidence.", "Without a U, the gap in r²SCAN of a compound with moments on an open d shell can be several times too narrow."]}, "run_times": {"this_property": ["r²SCAN finite-difference Γ-point phonons with their ground state (26 atoms, 90 k-points, spin-polarised): 10 min on 16 vCPUs (AMD EPYC 9R45).", "r²SCAN single point with Berry-phase polarisation, 8 runs (26 atoms, 180 k-points, spin-polarised): 4 to 6 s each on one H100 GPU, summing to 43 s.", "r²SCAN single point with Berry-phase polarisation, 14 runs (26 atoms, 180 k-points, spin-polarised): 50 to 92 s each on 16 vCPUs, summing to 16 min.", "r²SCAN single point with Berry-phase polarisation, 18 runs (26 atoms, 180 k-points, spin-polarised): 2.3 to 7.6 min each on 4 vCPUs, summing to 74 min.", "HSE06 single point (26 atoms, 32 k-points, spin-polarised): 59 s on 16 vCPUs (AMD EPYC).", "HSE06 DFPT permittivity and Born charges with their ground state (26 atoms, 32 k-points, further k-points of its own for the field's response, spin-polarised): 8.6 min on 32 vCPUs (AMD EPYC).", "PBEsol+U single point, 2 runs (26 atoms, 45 k-points, spin-polarised): 22 to 25 s each on 4 vCPUs (AMD EPYC).", "PBEsol+U single point (26 atoms, 144 k-points, spin-polarised): 21 s on 16 vCPUs (AMD EPYC).", "PBEsol+U search for the lowest filling of the orbitals (26 atoms, 12 k-points, spin-polarised, light settings): 32 s on 4 vCPUs (AMD EPYC).", "PBEsol+U relaxation (26 atoms, 45 k-points, spin-polarised, 6 steps): 20 s on 16 vCPUs (AMD EPYC).", "PBEsol+U single point with band energies, 3 runs (26 atoms, 144 k-points, spin-polarised): from 22 s (bands at 20 k-points) to 41 s (bands at 88 k-points) on 16 vCPUs (AMD EPYC), summing to 88 s.", "PBEsol+U DFPT Γ-point phonons, permittivity and Born charges with their ground state (26 atoms, 60 k-points, further k-points of its own for the field's response, spin-polarised): 11 s on one H100 GPU.", "Together these used 18 vCPU-hours and 54 s of an H100."]}}